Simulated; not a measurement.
{"formula": "Bi2O2Te", "space_group": "I4/mmm", "property": "surface energy and band edges", "of": {"face": "(1 0 1)", "termination": "Bi, with O at 0.36 Å beneath it as cut"}, "method": {"name": "r²SCAN on a slab, with HSE06 for the band edges that are marked so", "program": "dft", "known_error": "In our tests on ten faces, ionisation energies were on average 0.4 eV off in HSE06 and 0.8 in r²SCAN, and up to 1.1 and 1.7 too low (MgO), and seven faces' affinities 0.3 and 0.4 eV off on average, and up to 0.9 and 1.2; the surface energy is untested."}, "notes": ["The cut breaks 15.0 Bi–Te (3.44 Å) and 7.5 Bi–O (2.34 Å) bonds per nm², for the two new faces together.", "The slab is bare and stoichiometric. A learned potential (PET-OMat) chose its cut and starting positions, from which r²SCAN relaxed it, with its middle held. A reconstruction may have been missed.", "The remaining notes are on the crystal's structure and ground state.", "Without spin–orbit coupling, the gap in r²SCAN of a compound of Pb, Bi or Po can be far wider than the real one, as it is in PbTe and Bi₂Te₃.", "With spin–orbit coupling a gap in r²SCAN is usually too narrow, so it needn't be nearer the real one than the gap without."], "caution": "Some of these results are doubtful; see the notes after them.", "values": {"surface_energy_J_per_m2": 0.43, "ionisation_energy_eV": 3.81, "electron_affinity_eV": 3.68, "ionisation_energy_hse06_eV": 3.91, "electron_affinity_hse06_eV": 3.61, "gap_at_face_eV": 0.13, "tensile_surface_stress_averaged_over_directions_N_per_m": -0.2, "outer_atoms_move_out_from_slab_middle_A": {"Bi": -0.25}}, "structure": {"cell": {"a": 3.989, "c": 12.79}, "sites": [["Bi", "4e", 0, 0, 0.3458], ["O", "4d", 0, 0.5, 0.25], ["Te", "2a", 0, 0, 0]], "relaxed_in": "r²SCAN", "starting_structure": "a calculated one from the Materials Project", "slab": {"atoms": 30, "thickness_A": 22.8, "surface_cell": {"a": 3.99, "b": 6.99, "gamma": 106.6}}}, "ground_state": {"method": "r²SCAN", "program": "dft", "energy_above_hull_meV_per_atom": 0, "magnetic_order": "none"}, "notes_on_the_results": {"notes": ["The values leave out spin–orbit coupling, which takes the crystal's gap from 0.13 to 0.00 eV, and can move both band edges. If it inverts the bands, the real face may have states that cross the gap.", "Another cut of this face gives 0.51 J/m²."]}, "run_times": {"this_property": ["The learned potential PET-OMat, first guess at the structure, which DFT may not use (5 atoms): 9 s on 4 vCPUs (AMD EPYC).", "The learned potential PET-OMat, screening and relaxations of candidate slabs, 3 runs (at most 128 atoms): from 37 s (1 face) to 2.6 min (12 faces) on 16 vCPUs (AMD EPYC), summing to 4.0 min.", "r²SCAN relaxation in a fixed cell, 8 runs (cell with vacuum): from 29 s (20 atoms, 18 k-points, 6 steps) to 3.1 min (60 atoms, 12 k-points, 4 steps) on 16 vCPUs, summing to 13 min.", "r²SCAN single point, 8 runs (cell with vacuum): from 12 s (20 atoms, 64 k-points) to 4.7 min (60 atoms, 20 k-points) on 16 vCPUs, summing to 8.3 min.", "r²SCAN single point, 8 runs: from 10 s (5 atoms, 576 k-points) to 78 s (20 atoms, 32 k-points, cell with vacuum) on 4 vCPUs, summing to 5.1 min.", "r²SCAN single point with band energies, 4 runs (cell with vacuum): from 40 s (30 atoms, 64 k-points, bands at 32 k-points) to 2.7 min (35 atoms, 32 k-points, bands at 35 k-points) on 16 vCPUs (AMD EPYC), summing to 7.1 min.", "r²SCAN single point with band energies, 2 runs (5 atoms, bands at 1 k-point): 2 s (147 k-points) and 3 s (243 k-points) on 4 vCPUs (AMD EPYC).", "HSE06 single point with band energies (5 atoms, 147 k-points, bands at 4 k-points): 21 s on 16 vCPUs (AMD EPYC).", "HSE06 single point, 4 runs (cell with vacuum): from 2.4 min (20 atoms, 15 k-points) to 24 min (40 atoms, 9 k-points) on 16 vCPUs (AMD EPYC), summing to 35 min.", "Together these used 19 vCPU-hours.", "These runs were for 4 cuts of its faces together."]}}